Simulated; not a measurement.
{"formula": "Mo5Al22", "space_group": "Fdd2", "property": "surface energy and work function", "of": {"face": "(1 0 0)", "termination": "MoAl2 (out of MoAl5), with Al (out of MoAl2) at 0.30 Å, Al (out of MoAl5) at 0.54 Å, half a plane of Al at 0.90 Å, Al at 1.05 Å, Mo (out of MoAl) at 1.26 Å, Al at 1.46 Å, Al (out of MoAl) at 1.62 Å, half a plane of Al at 1.89 Å, MoAl4 (out of MoAl5) at 2.28 Å, MoAl (out of MoAl2) at 2.57 Å, 3 Al (out of MoAl5) at 2.84 Å and 2 Al at 3.21 Å beneath it as cut"}, "method": {"name": "r²SCAN on a slab", "program": "dft", "known_error": "In our r²SCAN tests, work functions were 0.2 eV too low on average and up to 0.7 (37 faces of 16 crystals), and five elements' mean surface energies within 21% of measurement; compounds' are untested."}, "notes": ["The surface stress is rough: in our test on one face of a metal, it went from 0.8 to 1.9 N/m with the mesh and the thickness.", "The cut isn't flat, but goes round some atoms.", "The cut breaks 29.0 Al–Al (2.63 to 3.10 Å) and 15.6 Mo–Al (2.62 to 2.77 Å) bonds per nm², for the two new faces together.", "The slab is bare and stoichiometric. A learned potential (PET-OMat) chose its cut and starting positions, from which r²SCAN relaxed it, with its middle held. A reconstruction may have been missed, and no other thickness was tried."], "values": {"surface_energy_J_per_m2": 1.81, "work_function_eV": 4.23, "tensile_surface_stress_averaged_over_directions_N_per_m": 3.5, "outer_atoms_move_out_from_slab_middle_A": {"Al": -0.08, "Mo": -0.19}}, "structure": {"cell": {"a": 9.146, "b": 73.176, "c": 4.901}, "sites": [["Mo", "8a", 0, 0, 0], ["Mo", "16b", 0.0327, 0.141, 0.7692], ["Mo", "16b", 0.1082, 0.3048, 0.7514], ["Al", "16b", 0.0032, 0.3415, 0.7565], ["Al", "16b", 0.0157, 0.1041, 0.8211], ["Al", "16b", 0.0221, 0.2411, 0.5784], ["Al", "16b", 0.0292, 0.4162, 0.8404], ["Al", "16b", 0.04, 0.0188, 0.4983], ["Al", "16b", 0.0409, 0.1221, 0.2988], ["Al", "16b", 0.0688, 0.3242, 0.2455], ["Al", "16b", 0.0727, 0.2222, 0.0924], ["Al", "16b", 0.0849, 0.4354, 0.328], ["Al", "16b", 0.1022, 0.0367, 0.0005], ["Al", "16b", 0.1203, 0.203, 0.5793]], "relaxed_in": "r²SCAN", "starting_structure": "a calculated one from the Materials Project", "slab": {"atoms": 162, "thickness_A": 13.7, "surface_cell": {"a": 4.9, "b": 36.67, "gamma": 93.8}}}, "ground_state": {"method": "r²SCAN", "program": "dft", "energy_above_hull_meV_per_atom": 7, "magnetic_order": "none"}, "notes_on_the_results": {"notes": ["Another cut of this face gives 1.94 J/m²."]}, "run_times": {"this_property": ["The learned potential PET-OMat, first guess at the structure, which DFT may not use (54 atoms): 13 s on 4 vCPUs (AMD EPYC).", "The learned potential PET-OMat, screening and relaxations of candidate slabs, 6 runs: from 8 s (at most 112 atoms) to 6.7 min (at most 200 atoms, 9 faces) on 16 vCPUs, summing to 14 min.", "r²SCAN relaxation in a fixed cell, 2 runs (54 atoms, 56 k-points, cell with vacuum): 30 s (5 steps) and 36 s (6 steps) on one H100 GPU.", "r²SCAN relaxation in a fixed cell, 4 runs (162 atoms, 8 k-points, cell with vacuum): from 35 min to 75 min (both of those: 6 steps) on 16 vCPUs, summing to 4.0 h.", "r²SCAN single point, 4 runs (54 atoms): from 3.3 min (132 k-points, cell with vacuum) to 8.6 min (360 k-points) on 16 vCPUs, summing to 23 min.", "r²SCAN single point (54 atoms, 132 k-points, cell with vacuum): 15 s on one H100 GPU.", "r²SCAN single point, 4 runs (162 atoms, 24 k-points, cell with vacuum): 12 to 14 min each on 32 vCPUs, summing to 53 min.", "Together these used 102 vCPU-hours and 81 s of an H100.", "These runs were for 6 cuts of its faces together."]}}